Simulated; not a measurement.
{"formula": "CdGa4As4Se", "space_group": "R3m", "property": "point defect", "of": {"defect": "Si on Ga's site", "site": ["Ga", "3a", 0, 0, 0.4004]}, "method": {"name": "HSE06 supercell at one k-point, with the atoms held where r²SCAN left them after a search in PBEsol, and corrected for its size", "program": "VASP 6.6.1, with our DFT code for the band gap and the permittivities, and pydefect 0.10.1 for the correction"}, "notes": ["Only the nearest neighbours are listed, so longer bonds may be left out.", "A shallow level's depth isn't the hybrid's own, since the model takes its mass and permittivity from the study in r²SCAN."], "caution": "Some of these results are doubtful; see the notes after them.", "values": {"host_band_gap_eV": 1.11, "stable_charges": [1, 0], "transition_levels": [{"charges": "+1/0", "above_valence_band_eV": 1.11, "below_conduction_band_eV": 0.0, "kind": "shallow donor"}]}, "structure": {"cell": {"a": 4.042, "c": 50.452}, "sites": [["Cd", "3a", 0, 0, 0], ["Ga", "3a", 0, 0, 0.1964], ["Ga", "3a", 0, 0, 0.4004], ["Ga", "3a", 0, 0, 0.5941], ["Ga", "3a", 0, 0, 0.7984], ["As", "3a", 0, 0, 0.0513], ["As", "3a", 0, 0, 0.2453], ["As", "3a", 0, 0, 0.4493], ["As", "3a", 0, 0, 0.8473], ["Se", "3a", 0, 0, 0.6422]], "relaxed_in": "r²SCAN", "starting_structure": "a calculated one from the Materials Project"}, "ground_state": {"method": "r²SCAN", "program": "our DFT code", "energy_above_hull_meV_per_atom": 24, "magnetic_order": "none"}, "notes_on_the_results": {"notes": ["Charges from +1 to −1 were calculated, in a supercell of 70 atoms whose images lie 10.7 Å apart. There, at one mean-value k-point, away from Γ, VASP relaxed 13 defect structures with PBEsol, and then, with r²SCAN, the best at each charge that the defect held. A relaxation stops, often at its first step in the second functional, once it is predicted to gain under 4 meV more in the first or 8 meV in the second, and that gain is counted. One that runs out of steps may have up to 50 meV left. The size correction (after Kumagai and Oba) uses a static permittivity of 13.3 to 13.4 by axis. Of three sites it is on the one that is lowest at a charge of +1, by 0.15 and 0.28 eV in PBEsol. Its other charges were started only there, and on another site its levels may differ. Of the four sites that Ga has, only three were calculated.", "VASP then ran HSE06 on two of the defect's structures and on the perfect cell, with the atoms held. Those are the states that were stable in r²SCAN or might become so, and the hybrid hasn't tested any other charge. The valence-band top is the perfect cell's highest level, moved by r²SCAN's step from its k-point to the true top, and the gap of 1.1 eV is HSE06's by our DFT code.", "As the Fermi level rises through the gap, the defect's charge goes from +1 to 0. (+1/0) is shallow: no deeper state of its electron was found, and a hydrogen-like model with a calculated band mass of 0.072 free-electron masses binds it by under 0.01 eV. No negative state was found to be stable in the gap.", "Counting from the valence-band top, the study from r²SCAN's energies, in the same gap, has (+1/0) shallow, under 0.01 eV from the conduction-band bottom by a hydrogen-like model.", "At a charge of +1, it has 4 As at 2.40 Å, where Ga had 4 As at 2.47 Å.", "In HSE06 some of the charge is in a band at a charge of 0, so that state is left out.", "At a charge of −1 the extra electrons spread widely from each of the search's usual starting structures that settled in PBEsol, whose conduction band lies too low. So four distorted starting structures were relaxed again at a k-point where that band lies 0.50 eV higher. The lowest structure that kept those electrons localised was relaxed in r²SCAN at the usual k-point, and kept them there too.", "These further numbers aren't settled. A state at a charge of 0 isn't counted, since some of the charge is in a band. If it is counted, then by HSE06's own states, at +1 and 0, (+1/0) lies 0.59 eV inside the conduction band. The energy of so spread an electron depends on the cell. At its one k-point, the perfect crystal's lowest empty level lies 0.87 eV above the conduction-band bottom, and the electron gains up to 0.08 eV by exchange with itself.", "The remaining notes are on the crystal's structure and ground state.", "At its size, the gap in r²SCAN is typically 20 to 40% too narrow, by our tests, and can be under half the real one."], "on_the_method": {"known_error": "Twenty donors' levels were 0.13 eV from measured ones on average, but the eight deeper than 0.1 eV were 0.3 off and the worst 1.2."}}, "run_times": {"this_property": ["Our DFT code, r²SCAN single point (10 atoms, 49 k-points): 10 s on 4 vCPUs (AMD EPYC).", "Our DFT code, HSE06 single point with band energies (10 atoms, 100 k-points, bands at 1 k-point): 60 min on 16 vCPUs (AMD EPYC).", "Our DFT code, r²SCAN single point with band energies (10 atoms, 100 k-points, bands at 4 k-points): 12 s on 4 vCPUs (AMD EPYC).", "Our DFT code, r²SCAN DFPT Γ-point phonons, permittivity and Born charges with their ground state (10 atoms, 196 k-points, further k-points of its own for the field's response): 2.5 min on 16 vCPUs (AMD EPYC).", "pydefect, finite-size charge corrections, 14 runs: 2 to 3 s each on 4 vCPUs (AMD EPYC), summing to 30 s.", "Its runs, timed or not, include those on the perfect crystal, and the semilocal search for the defect's structures."]}}